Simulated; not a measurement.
{"formula": "NaLi2HgF8", "space_group": "P2/m", "property": "Bader charges", "method": {"name": "r²SCAN, with Bader's analysis of the density", "program": "our DFT code", "known_error": "In our tests on over 100 crystals, our DFT code's and VASP's mean charges of an element differed by 0.01 e in the median, and by about 0.3 e at most, in perchlorates, where our DFT code's match a calculation with all the electrons."}, "notes": ["Sites are numbered by element in the order of the structure's list, and are given only where an element's atoms differ by 0.05 e or more.", "A Bader charge is not an oxidation state: in a salt it's usually smaller, and in an alloy it also counts how the atoms share the space.", "Our own script averages the atoms' charges, and gives any maximum of the density on a bond between two like atoms of a non-metal or metalloid to those atoms.", "The values leave out spin–orbit coupling.", "The remaining notes are on the crystal's structure and ground state.", "A non-collinear magnetic order, of which none was calculated, may be lower.", "The gap of a halide in r²SCAN is typically 25 to 35% too narrow, by our tests.", "r²SCAN can choose the wrong magnetic order, or give one to a crystal that really has none."], "values": {"mean_charges_e": {"Na": 0.91, "Li": 0.92, "Hg": 1.83, "F": -0.57}, "charges_of_unlike_sites_e": {"F1": -0.46, "F2": -0.62, "F3": -0.61}, "mean_basin_volumes_Å3": {"Na": 8.3, "Li": 3.0, "Hg": 13.9, "F": 15.2}}, "structure": {"cell": {"a": 4.654, "b": 6.762, "c": 4.749, "beta": 90}, "sites": [["Na", "1a", 0, 0, 0], ["Li", "2l", 0.5, 0.2632, 0.5], ["Hg", "1b", 0, 0.5, 0], ["F", "2m", 0.3361, 0, 0.626], ["F", "2n", 0.2962, 0.5, 0.6728], ["F", "4o", 0.2188, 0.2668, 0.1871]], "relaxed_in": "r²SCAN", "starting_structure": "a calculated one from the Alexandria database"}, "ground_state": {"method": "r²SCAN", "program": "our DFT code", "energy_above_hull_meV_per_atom": 65, "magnetic_order": "antiferromagnetic"}, "run_times": {"this_property": ["Our DFT code, r²SCAN single point with Bader charges (48 atoms, 64 k-points, spin-polarised): 95 s on 16 vCPUs (Intel Xeon)."]}}